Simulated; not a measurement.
{"formula": "Ru3Rh2Pt", "space_group": "C2/m", "property": "plasma frequency and Fermi velocity", "method": {"name": "r²SCAN", "program": "The DFT code and BoltzTraP2 26.3.1", "known_error": "In our tests on 28 metals, its plasma frequencies missed the measured ones by 13% in the median and were mostly too high, most of all in the magnets Fe and FeSn, at 1.7 and 2.6 times the measured."}, "notes": ["The sums over the Fermi surface are at 300 K, without spin–orbit coupling. The plasma frequency is Drude's, unscreened. All electrons are taken to have one mean free path λ, which isn't calculated. Correlations that make electrons heavier are left out."], "caution": "Some of these results are doubtful; see the notes after them.", "structure": {"cell": {"a": 11.417, "b": 3.803, "c": 8.553, "beta": 116.4}, "sites": [["Ru", "4i", 0.0419, 0, 0.3799], ["Ru", "4i", 0.2891, 0, 0.6185], ["Ru", "4i", 0.3778, 0, 0.38], ["Rh", "4i", 0.2052, 0, 0.8689], ["Rh", "4i", 0.459, 0, 0.1322], ["Pt", "4i", 0.1272, 0, 0.1289]], "relaxed_in": "r²SCAN", "starting_structure": "a calculated one from the Alexandria database"}, "values": {"plasma_frequency_eV": 6.86, "rms_fermi_velocity_1e5_m_per_s": 4.86, "resistivity_times_mean_free_path_1e-16_ohm_m2": 5.54, "lowest_plasma_frequency_eV": 6.32, "highest_plasma_frequency_eV": 7.12, "resistivity_times_mean_free_path_along_best_axis_1e-16_ohm_m2": 5.04, "resistivity_times_mean_free_path_along_worst_axis_1e-16_ohm_m2": 6.78}, "ground_state": {"method": "r²SCAN", "program": "dft", "energy_above_hull_meV_per_atom": 26, "magnetic_order": "none"}, "notes_on_the_results": {"notes": ["The plasma frequency is 7.12 eV at 10° from a, 7.11 along b and 6.32 at 10° from the normal to the ab plane, with a root mean square of 6.86. On their own k-mesh, these sums have 1.06 states per eV and atom at the Fermi level.", "The resistivity times λ is 5.04 × 10⁻¹⁶ Ω m² along b, 5.12 at 8° from a and 6.78 at 8° from the normal to the ab plane, with a harmonic mean of 5.54.", "These figures aren't quite converged: between the two densest k-meshes that were used, the lowest, the middle and the highest plasma frequency differ by 0.17, 0.21 and 0.25 eV, and their root mean square by 3%.", "A check of the slopes at some points suggests that the interpolation makes the plasma frequency about 4% too low."]}, "run_times": {"this_property": ["r²SCAN single point with band energies, 40 runs (12 atoms, 288 k-points): from 16 s (bands at 320 k-points) to 60 s (bands at 793 k-points) on 16 vCPUs, summing to 19 min.", "BoltzTraP2, band interpolation and Boltzmann transport, 4 runs (12 atoms, 14 bands): from 5 s (134 irreducible k-points) to 31 s (2,378 irreducible k-points) on 4 vCPUs (Intel Xeon), summing to 53 s.", "BoltzTraP2, band interpolation and Boltzmann transport, 2 runs (12 atoms, 14 bands): 4.7 min (6,860 irreducible k-points) and 13 min (15,062 irreducible k-points) on 32 vCPUs.", "Together these used 15 vCPU-hours."]}}